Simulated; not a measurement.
{"formula": "Ta6PtSb", "space_group": "Pm-3", "property": "optical response and colour of a metal", "method": {"name": "r²SCAN", "program": "dft", "known_error": "In our tests on 21 metals, its reflectance near 633 nm missed the measured one by 4 percentage points in the median, but by 19 to 28 in copper, TiN and AuAl₂, and in an earlier test by 38 in VN."}, "notes": ["The spectrum is that of independent particles, without local fields or spin–orbit coupling. The free electrons' damping isn't calculated, but taken as 0.1 eV. The transitions between bands are smeared by 0.1 eV, and their lifetimes, which would smooth peaks and dips, are left out.", "A reflectance is a flat surface's at normal incidence, and the colour is that of its mirror reflection in daylight. They and ε are means over polarisations. The film is free-standing and has that mean ε, and the sunlight is AM1.5G. The sphere is far smaller than the wavelength, and a value for a range is a mean over photon energy.", "These are the figures of the magnetic order that is given, and can change much with that order. The plasma energy and colour can be far off if the moments are false.", "The lowest plasmon is taken as the first energy at which ε₁ rises through zero with an ε₂ under 2, or under 5 if that zero is sharp. The strongest peak of energy loss can lie far higher. Over 8 eV ε₁ often grazes zero, so the plasmon can be many eV wide, and another zero could have counted. Its energy hasn't been tested against measurement."], "caution": "The crystal's structure or ground state is in some doubt; see the notes after the results.", "values": {"unscreened_plasma_energy_of_free_electrons_eV": 2.67, "lowest_plasmon_eV": 21.03, "interband_onset_eV": null, "reflectance_percent": {"450 nm": 53, "550 nm": 64, "633 nm": 64, "650 nm": 64}, "permittivity_at_633_nm": {"ε1": 0.68, "ε2": 39}, "interband_ε2": {"0.5 eV": 72, "0.75 eV": 42, "1 eV": 37, "1.25 eV": 39, "1.5 eV": 34, "2 eV": 37, "3 eV": 20, "5 eV": 13}, "colour_CIELAB": {"L*": 83, "a*": -2, "b*": 8, "C*": 8}, "sunlight_absorbed_by_an_opaque_piece_percent": 40, "daylight_through_a_10_nm_film_percent": 14, "absorption_of_a_small_sphere_in_water_um2_per_um3": {"400 to 700 nm": 11, "700 to 1350 nm": 3.3}, "mean_interband_ε2_from_800_to_2500_nm": 41}, "structure": {"cell": {"a": 5.224}, "sites": [["Ta", "6f", 0.2473, 0, 0.5], ["Pt", "1a", 0, 0, 0], ["Sb", "1b", 0.5, 0.5, 0.5]], "relaxed_in": "r²SCAN", "starting_structure": "a calculated one, made by putting other elements into a structure from the Materials Project or the Crystallography Open Database and relaxing it with the learned potential PET-OMat"}, "ground_state": {"method": "r²SCAN", "program": "dft", "energy_above_hull_meV_per_atom": 76, "magnetic_order": "ferromagnetic", "kind_of_order_is_decided_in_this_method": false}, "notes_on_the_results": {"notes": ["The mean ε₁ first rises through zero at 0.69 eV, but with an ε₂ of 47 that is too damped to count as a plasmon. The lowest zero that is sharp, or has little loss, is the plasmon at 21.03 eV.", "The mean ε₂ of the transitions between bands is already over 1 at 0.3 eV, the lowest energy that is looked at, so no onset is given. A clear window, in which it stays under 1 just above the plasmon, is looked for only where the plasmon lies under 5 eV.", "The absorption of a small sphere of it in water has no strong, clear peak between 0.5 and 5 eV, but rises to 40 μm² per μm³ by 5 eV. The sphere's plasmon needs ε₁ near −3.5 and a small ε₂.", "The remaining notes are on the crystal's structure and ground state.", "The magnetic order is undecided, since the lowest states are too close to rank with confidence. DFT often gives a metal weak moments that the real one lacks, so this one's may not be real."]}, "run_times": {"this_property": ["r²SCAN single point with independent-particle optics (8 atoms, 686 k-points, 136 bands, k·p interpolation between the k-points, spin-polarised): 60 s on 4 vCPUs (AMD EPYC)."]}}